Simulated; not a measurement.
{"formula": "HoPdSn", "space_group": "P-62m", "property": "plasma frequency and Fermi velocity", "method": {"name": "r²SCAN", "program": "Our DFT code and BoltzTraP2 26.3.1", "known_error": "In our tests on 28 metals, its plasma frequencies missed the measured ones by 13% in the median and were mostly too high, most of all in the magnets Fe and FeSn, at 1.7 and 2.6 times the measured."}, "notes": ["BoltzTraP2 interpolated the bands from 108 irreducible k-points. The sums over the Fermi surface are at 300 K, without spin–orbit coupling. The plasma frequency is Drude's, unscreened. All electrons are taken to have one mean free path λ, which isn't calculated. Correlations that make electrons heavier are left out.", "The remaining notes are on the crystal's structure and ground state.", "Ho is calculated as trivalent, with its 4f electrons held in the core, so their moment and levels are left out. Its PAW file is pslibrary's, regenerated with an added f projector that was set by agreement with VASP.", "The ground state's values with spin–orbit coupling are our DFT code's without it, plus the changes that VASP finds in r²SCAN, since our DFT code can't add it with our PAW files that hold 4f electrons in the core."], "values": {"plasma_frequency_eV": 3.12, "rms_fermi_velocity_1e5_m_per_s": 4.93, "resistivity_times_mean_free_path_1e-16_ohm_m2": 25.4, "lowest_plasma_frequency_eV": 2.64, "highest_plasma_frequency_eV": 3.91, "resistivity_times_mean_free_path_along_best_axis_1e-16_ohm_m2": 15.9, "resistivity_times_mean_free_path_along_worst_axis_1e-16_ohm_m2": 36.0}, "structure": {"cell": {"a": 7.464, "c": 3.982}, "sites": [["Ho", "3f", 0.4071, 0, 0], ["Pd", "1a", 0, 0, 0], ["Pd", "2d", "1/3", "2/3", 0.5], ["Sn", "3g", 0.7418, 0, 0.5]], "relaxed_in": "r²SCAN", "starting_structure": "a calculated one from the Open Quantum Materials Database"}, "ground_state": {"method": "r²SCAN", "program": "our DFT code", "energy_above_hull_meV_per_atom": 0, "magnetic_order_without_4f_moments": "none"}, "notes_on_the_results": {"notes": ["The plasma frequency is 2.64 eV in the ab plane and 3.91 along c, with a root mean square of 3.12. On their own k-mesh, these sums have 0.33 states per eV and atom at the Fermi level.", "The resistivity times λ is 36.0 × 10⁻¹⁶ Ω m² in the ab plane and 15.9 along c, with a harmonic mean of 25.4."]}, "run_times": {"this_property": ["Our DFT code, r²SCAN single point with band energies, 2 runs (9 atoms, 270 k-points): 31 s (bands at 56 k-points) and 41 s (bands at 108 k-points) on 4 vCPUs (AMD EPYC).", "Our DFT code, r²SCAN single point with band energies (9 atoms, 270 k-points, bands at 320 k-points): 26 s on 16 vCPUs (AMD EPYC).", "BoltzTraP2, band interpolation and Boltzmann transport, 2 runs (9 atoms, 5 bands): 5 s (56 irreducible k-points) and 5 s (108 irreducible k-points) on 4 vCPUs (AMD EPYC).", "Together these used 12 vCPU-minutes."]}}